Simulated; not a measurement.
{"formula": "YCr6Si6", "space_group": "Amm2", "property": "magnetic moments under pressure", "method": {"name": "r²SCAN, from cells of slightly less and more volume with the shape and atoms relaxed, at 0 K", "program": "dft", "known_error": "In our tests of r²SCAN on three strongly magnetic metals, the net moment's fall with pressure was within 12% of the measured one in two of them, but three times too small in YFe₂, and in 29 crystals whose d ln m/d ln V was 1 or more, another meta-GGA found no magnetic order in half, and typically differed by a factor of two in the rest."}, "notes": ["r²SCAN can give V, Cr or Mn moments that are too large, or that the real metal lacks, and may then make it far too soft. In one test, on ten metals in which a third or more of the atoms were of those elements and had at least 1 μB, three bulk moduli were 24 to 43% below the measured ones, and the rest within 18%.", "The remaining notes are on the crystal's structure and ground state.", "r²SCAN puts the magnetic metals Cr, Fe and Co too low in energy beside many of their compounds, so one that has been made can seem unstable, most of all where that element is among its competing phases.", "A non-collinear magnetic order, of which none was calculated, may be lower.", "r²SCAN can give a metal moments that are too large, or that the real one lacks, and can choose the wrong order."], "structure": {"cell": {"a": 8.068, "b": 8.966, "c": 5.074}, "sites": [["Y", "2a", 0, 0, 0], ["Cr", "4c", 0.2501, 0, 0.4801], ["Cr", "8f", 0.2527, 0.2438, 0.2583], ["Si", "4c", 0.352, 0, 0.9746], ["Si", "4d", 0, 0.1649, 0.5076], ["Si", "4e", 0.5, 0.1587, 0.517]], "relaxed_in": "r²SCAN", "starting_structure": "a guess, made by putting other elements into a known structure and scaling its cell"}, "values": {"log_moment_slope_with_log_volume": 3.57, "hydrostatic_bulk_modulus_GPa": 85.0}, "ground_state": {"method": "r²SCAN", "program": "dft", "energy_above_hull_meV_per_atom": 110, "magnetic_order": "antiferromagnetic"}, "notes_on_the_results": {"notes": ["With 2% less and more volume (steps of 0.02 in ln V), and the shape and atoms relaxed, in the same magnetic order, the pressure changes by +1.65 and −1.75 GPa, which is a bulk modulus of 85.0 GPa. Each 1% of volume changes a by 0.18%, b by 0.45% and c by 0.37%.", "The integral of the spin density's size, which is 1.16 μB per atom, changes by −7.89% when squeezed and by +6.38% when stretched, so d ln m/d ln V is 3.57.", "The remaining notes are on the crystal's structure and ground state.", "The crystal's relaxation began in space group P6/mmm with 13 atoms in the primitive cell, and didn't keep that symmetry."]}, "run_times": {"this_property": ["r²SCAN relaxation in a fixed cell, 6 runs (26 atoms, 240 k-points, spin-polarised): from 2.0 min (5 steps) to 5.6 min (4 steps) on 16 vCPUs, summing to 19 min."]}}